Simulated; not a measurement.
{"title": "A matched pair for the selective deposition of Ru: Ru(EtCp)₂, with SiMe₃(NMe₂) as the inhibitor, on Mo(110) and on SiOCH", "precursor": "Ru(EtCp)₂ [bis(ethylcyclopentadienyl)ruthenium]", "inhibitor": "SiMe₃(NMe₂) [(dimethylamino)trimethylsilane]", "co-reactant": "H₂ [hydrogen]", "series": ["Selective deposition: Ru(EtCp)₂ [bis(ethylcyclopentadienyl)ruthenium], after SiMe₃(NMe₂) [(dimethylamino)trimethylsilane], on two surfaces. The first is each member in turn, and the second is methylated amorphous SiO₂ (a model of SiOCH), with 2.8 Si–CH₃ and 1.4 OH per nm²", "Selective deposition: Ru(EtCp)₂ [bis(ethylcyclopentadienyl)ruthenium], after each inhibitor, on two surfaces. The first is bare Mo(110), and the second is methylated amorphous SiO₂ (a model of SiOCH), with 2.8 Si–CH₃ and 1.4 OH per nm²"], "method": "Plane-wave PAW DFT, on periodic slabs. Learned potentials quenched any glass and proposed the poses and paths, and r²SCAN+rVV10 refined the lowest, so it gives the structures, bond lengths and charges. The other functionals' energies are single points on those structures, with hybrids only where the slab has a gap. A lower pose or path may exist, and only a few sorts of first reaction were searched. On a layer those were up to three sorts at what is left of the surface, and one attack on the inhibitor.", "known_errors": "Such calculations failed our test of whether they predict a measured selectivity. A kinetic rule, which we fixed beforehand, turned their energies into a call of growth on one surface, on the other, or with no selectivity. It was right for 22 of 50 published cases (44%), where always saying “no selectivity” is right for 25. Of the 25 selective cases it got 6 and had 3 backwards, and it called 9 of the other 25 selective. Where all the functionals agreed it was right for 19 of 38. On 24 further cases it got 11, as does that same guess. This tests the slabs, the energies and that rule together, and says nothing of any one energy's accuracy. The simpler comparisons of rates that are given here weren't tested themselves, and neither they nor the methods' agreement should be read as a forecast of whether or where a film grows. Each surface is one small, ideal patch, which is taken to stay as it is. A rate is that of the most reactive site that was found, however scarce, so a face with few such sites can seem as reactive as one with many. Steps, grain boundaries, dirt, later reactions, the precursor's decomposition in the gas and the growth of nuclei are left out, so a ratio of first steps' rates isn't a film's selectivity. This method's transition states missed our check against measurements: r²SCAN+rVV10 put 18 of 19, mostly of small molecules on silicon and metals, lower against the gas than experiments do, and was off by 0.38 eV on average (76% of their mean size, or 3.7 decades in a rate at 250 °C), and rev-vdW-DF2 by 0.30 eV (59%). A second check judged r²SCAN+rVV10's mean errors by pass marks that we fixed beforehand. Its measurements are mostly of small molecules, and its desorptions mostly of weakly bound ones, near 200 K. The 55 free-energy barriers to desorption from metals were 22% off, mostly too high, which passes, but is no better than guessing one value for all (rev-vdW-DF2 was 30% off, mostly too low, and misses). Without Au and Ag r²SCAN+rVV10's error is 32%, which would miss. The 31 on bare oxides and graphite were 18% off, which passes (rev-vdW-DF2 was 29% off, and misses). The 20 prefactors of desorption were 1.5 decades off, mostly too high, which only just passes, but is no better than guessing one value for all. The 16 free-energy barriers to a first reaction on metals were 26% off, mostly too low, which misses (rev-vdW-DF2 was 26% off, mostly too low, and misses). The 14 free-energy barriers to a layer's decomposition on metals were 51% off, mostly too high, which misses, and is no better than guessing one value for all (rev-vdW-DF2 was 50% off, and misses). The worst was four times too high, in a perfect layer that left its fragments no free site, and 3 more layers gave no value. The 10 chances that a precursor reacts at a collision were 4.2 decades off, too high in 8, which misses, and is no better than guessing one value for all (rev-vdW-DF2 was 4.0 decades off, too high in 8, and misses). About half of those references are our estimates from the dose that saturates a face, whereas the calculation is for its best site. The 12 chances that H₂ or CH₄ reacts at a collision with a metal were 1.6 decades off, too high in 12, which passes (rev-vdW-DF2 was 1.0 decades off, too high in 10, and passes). The 43 full layers' densities were 27% off, which misses. On metals the outcome was right for 42 of 43 molecules that react on heating, and 18 of 27 that leave whole, which misses. Another 5 of its slowest cases hadn't ended. No rate was checked for a precursor of Mo, Ru or Hf, on a native oxide, or for any precursor on a layer. The SiOCH slab may not be in its lowest form. ", "definitions": "Energies are electronic ones, in eV, with no zero-point term. A binding energy, a top and a reaction energy count from the surface and the molecule apart, and are negative where they lie lower. A reaction's top is its highest saddle, or what stands in for one, and its products may lie higher still. Its barrier is that top above the whole molecule's bound state, as it's given. No barrier was searched between that state and the gas or a path's start, so the desorption barrier is taken as the binding's size. A reaction's values are those of the site where its path was followed, and its product may lie lower at another. A table of the fastest reaction's rates takes each method's own fastest at each temperature. But on a layer each reaction's way in from the gas was followed too, and gives the top where it's the harder step. A layer's loss counts from the intact layer, with any co-reactant apart. It's that of one of the better-held molecules, so a weaker one may go sooner, and the last ones later. A method that has no value for it is given r²SCAN+rVV10's in the fates. Those and the uptakes are a freshly dosed layer's, before any co-reactant. A star marks what is bound to the surface, and ·H a molecule or ligand that has taken up a hydrogen.", "rates": {"about": "Rates are by transition-state theory, from each named method's energies on r²SCAN+rVV10's structures, with a value for each temperature. The spread is the range of the methods' logarithms. rev-vdW-DF2 and optB88-vdW are close kin, so their agreement shows little. Gases are ideal, with their translation, rigid rotation, symmetry number and spin. Calculated vibrations are r²SCAN+rVV10's harmonic ones, of the whole molecule and of the surface's light atoms that it engages. A small imaginary one counts as real, and any under 50 cm⁻¹ is raised to that. Estimated vibrations come from a rule of ours, which turns a gas's rigid motions into soft vibrations and is fitted to calculated ones, so their prefactors are only typical ones. On 919 calculated states, most of them outside that fit, it misses the free energy's thermal part by 12% on average (about 13-fold in a rate at 280 °C), and by far more with bulky ligands, so it's shifted to match a like calculated state where there is one. For a bulky precursor that is bonded or reacting on an insulator's layer, that shift instead comes from fits of ours to how tightly its structure is held, made on about 4,000 calculated states. With each face left out in turn, they miss those states' thermal part by 5% on average (about threefold in a rate at 250 °C). They're less sure in the most crowded states, and at a top that is no saddle. On a conductor's layer the same fits are used, and are less sure, since they were made on insulators. They're corrected there by half of their mean miss on the clean face, for that precursor or else for others. Every site is taken to cover 0.2 nm², to match the calculated one, to ignore its neighbours and to trap each molecule that strikes it while it's empty. Desorption follows from that by detailed balance. “At once” marks a constant over kT/h, about 10¹³ s⁻¹, where this theory fails and no spread is given. A reaction's rate is how fast an unreacted site is converted for good, if that were its only reaction. A product can fall back until its by-product leaves, or until a further step uses it up, which is assumed to take a second. Only the time that a site spends unreacted is counted, so a rate can exceed that step's. A layer's group that leaves as a molecule counts as lost only once it's in the gas. An H atom that splits off an arriving molecule on a metal is assumed not to return. The rate includes the wait for a molecule, so it can't exceed the collisions, and methods that all reach that limit may still differ on the barrier. Tunnelling, other conformers and a weakly bound molecule's free gliding are left out, so the spread isn't the whole error. These are single steps on an ideal face, and not rates of growth.", "celsius": [150, 250, 350], "pressures_Pa": {"precursor": 10, "inhibitor": 100, "co-reactant": 100}}, "surfaces": {"Mo(110)": {"is": "bare Mo(110)", "work_function_eV": {"r²SCAN+rVV10": 4.74}}, "SiOCH": {"is": "methylated amorphous SiO₂ (a model of SiOCH), with 2.8 Si–CH₃ and 1.4 OH per nm²", "note": "This is one patch of 1.5 nm² of one glass, whose sites differ from each other and from other patches'. It has strained small rings, and hollows about 5 Å deep. Its methyls are all on top, where a real low-k film also has them inside, and often pores.", "slab's_band_edges_from_the_vacuum_eV": {"r²SCAN+rVV10": {"highest_filled": -7.73, "lowest_empty": -1.43}, "HSE06-D3(BJ)": {"highest_filled": -8.57, "lowest_empty": -1.24}}}}, "precursor_on_the_clean_surfaces": {"SiOCH": {"cell": "1.45 nm², 109 atoms before the gas, 1×1 k-points and 540 eV", "whole_molecule": {"held_by": "no bond or hydrogen bond, going by distances", "shortest_distances_Å": {"its C to the face's H": 2.1}, "bader_charge_of_the_bound_molecule_e": 0.03, "binding_energy_eV": {"r²SCAN+rVV10": -0.84, "rev-vdW-DF2": -0.77, "optB88-vdW": -1.1, "HSE06-D3(BJ)": -0.97, "ωB97M-V": -0.9, "spread": "0.33 eV (39%)"}, "vibrations": "calculated", "desorption": {"log10_prefactor_per_second_at_250_C": 17.3, "log10_rate_constant_per_second": {"r²SCAN+rVV10": [8.6, 10.3, 11.4], "rev-vdW-DF2": [9.3, 10.9, 11.9], "optB88-vdW": [5.5, 7.8, 9.3], "HSE06-D3(BJ)": [7.0, 9.0, 10.3], "ωB97M-V": [7.8, 9.6, 10.8], "spread": [3.8, 3.1, 2.6]}}}, "fastest_reaction_by_r²SCAN+rVV10_at_250_C": {"equation": "O–H* + Ru(EtCp)₂ → O–Ru(EtCp)* + EtCpH", "doubts": ["Some of these results are doubtful; see the notes after them."], "sort": "exchange of its EtCp with the face's O–H", "lengths_at_its_top_Å": {"O–H, parting": 1.24, "H–C, forming": 1.35, "Ru–O, forming": 2.17}, "reaction_energy_with_the_by_product_in_the_gas_eV": {"r²SCAN+rVV10": 1.98, "rev-vdW-DF2": 1.89, "optB88-vdW": 1.57, "HSE06-D3(BJ)": 1.96, "ωB97M-V": 2.02, "spread": "0.45 eV (23%)"}, "desorption_barrier_of_the_by_product_eV": {"r²SCAN+rVV10": 1.73, "rev-vdW-DF2": 1.62, "optB88-vdW": 1.71, "HSE06-D3(BJ)": 1.57, "ωB97M-V": 1.57, "spread": "0.16 eV (9%)"}, "vibrations": "calculated", "log10_prefactor_per_second_at_250_C": 12.2, "notes_on_the_results": {"doubts": ["A stretch of its way has no located saddle, and a higher one may lie there."]}}, "log10_rate_of_the_fastest_reaction_per_site_per_second": {"r²SCAN+rVV10": [-18.6, -14.5, -11.5], "rev-vdW-DF2": [-17.8, -13.6, -10.9], "optB88-vdW": [-13.9, -10.6, -8.3], "HSE06-D3(BJ)": [-18.7, -14.3, -11.4], "ωB97M-V": [-19.5, -15.1, -12.5], "spread": [5.6, 4.5, 4.2]}}}, "inhibitor_on_the_clean_surfaces": {"Mo(110)": {"cell": "1.12 nm², 64 atoms before the gas, 3×3 k-points and 510 eV", "whole_molecule": {"held_by": "1 bond between its N and the face's Mo", "shortest_distances_Å": {"its N to the face's Mo": 2.45}, "its_most_stretched_bond": "Si–N, by 5%", "bader_charge_of_the_bound_molecule_e": -0.12, "binding_energy_eV": {"r²SCAN+rVV10": -1.33, "rev-vdW-DF2": -1.1, "optB88-vdW": -1.15, "spread": "0.23 eV (17%)"}, "vibrations": "calculated", "desorption": {"log10_prefactor_per_second_at_250_C": 18.6, "log10_rate_constant_per_second": {"r²SCAN+rVV10": [3.2, 6.1, 8.1], "rev-vdW-DF2": [5.9, 8.4, 10.0], "optB88-vdW": [5.3, 7.9, 9.6], "spread": [2.7, 2.3, 1.9]}}}, "fastest_reaction_by_r²SCAN+rVV10_at_250_C": {"equation": "SiMe₃(NMe₂) → C₅H₁₄NSi* + H*, by C–H scission", "doubts": ["Some of these results are doubtful; see the notes after them."], "sort": "scission of one of its C–H bonds", "lengths_at_its_top_Å": {"C–H, parting": 1.43}, "bader_charge_of_the_gas's_atoms_at_its_end_e": -1.11, "barrier_eV": {"r²SCAN+rVV10": 0.41, "rev-vdW-DF2": 0.4, "optB88-vdW": 0.48, "spread": "0.08 eV (20%)"}, "top_eV": {"r²SCAN+rVV10": -0.92, "rev-vdW-DF2": -0.7, "optB88-vdW": -0.67, "spread": "0.25 eV (27%)"}, "reaction_energy_eV": {"r²SCAN+rVV10": -2.35, "rev-vdW-DF2": -2.03, "optB88-vdW": -1.97, "spread": "0.38 eV (16%)"}, "vibrations": "calculated", "log10_prefactor_per_second_at_250_C": 12.0, "notes_on_the_results": {"doubts": ["Its reaction energy is that of a lower form of the product, to which no way was calculated."]}}, "log10_rate_of_the_fastest_reaction_per_site_per_second": {"r²SCAN+rVV10": [5.4, 5.3, 5.3], "rev-vdW-DF2": [5.4, 5.3, 4.8], "optB88-vdW": [5.4, 5.2, 4.6], "spread": [0.0, 0.1, 0.7]}, "other_reactions": [{"equation": "SiMe₃(NMe₂) → SiC₄H₁₂N* + CH₃*", "doubts": ["Some of these results are doubtful; see the notes after them."], "r²SCAN+rVV10": {"reaction_energy_eV": -2.36}, "notes_on_the_results": {"doubts": ["Its reaction energy is that of a lower form of the product, to which no way was calculated."]}}, {"equation": "SiMe₃(NMe₂) → SiMe₃* + NMe₂*", "doubts": ["Some of these results are doubtful; see the notes after them."], "r²SCAN+rVV10": {"reaction_energy_eV": -2.42}, "notes_on_the_results": {"doubts": ["No path was found.", "On its path the molecule comes near its periodic image, so the values include that contact."]}}]}, "SiOCH": {"cell": "1.45 nm², 109 atoms before the gas, 1×1 k-points and 540 eV", "whole_molecule": {"held_by": "1 hydrogen bond between its N and the face's H", "shortest_distances_Å": {"its N to the face's H": 1.68}, "bader_charge_of_the_bound_molecule_e": 0.08, "binding_energy_eV": {"r²SCAN+rVV10": -0.84, "rev-vdW-DF2": -0.79, "optB88-vdW": -0.98, "HSE06-D3(BJ)": -0.88, "ωB97M-V": -0.82, "spread": "0.19 eV (23%)"}, "vibrations": "calculated", "desorption": {"log10_prefactor_per_second_at_250_C": 18.2, "log10_rate_constant_per_second": {"r²SCAN+rVV10": [9.3, 11.0, 12.2], "rev-vdW-DF2": [9.9, 11.5, 12.6], "optB88-vdW": [7.6, 9.7, 11.0], "HSE06-D3(BJ)": [8.8, 10.6, 11.8], "ωB97M-V": [9.5, 11.2, 12.3], "spread": [2.3, 1.8, 1.6]}}}, "fastest_reaction_by_r²SCAN+rVV10_at_250_C": {"equation": "O–H* + SiMe₃(NMe₂) → O–SiMe₃* + HNMe₂", "sort": "exchange of its NMe₂ with the face's O–H", "lengths_at_its_top_Å": {"O–H, parting": 1.65, "H–N, forming": 1.05, "Si–O, forming": 2.31}, "barrier_eV": {"r²SCAN+rVV10": 0.56, "rev-vdW-DF2": 0.52, "optB88-vdW": 0.49, "HSE06-D3(BJ)": 0.58, "ωB97M-V": 0.5, "spread": "0.09 eV (16%)"}, "top_eV": {"r²SCAN+rVV10": -0.28, "rev-vdW-DF2": -0.27, "optB88-vdW": -0.49, "HSE06-D3(BJ)": -0.3, "ωB97M-V": -0.32, "spread": "0.22 eV (79%)"}, "reaction_energy_with_the_by_product_in_the_gas_eV": {"r²SCAN+rVV10": -1.0, "rev-vdW-DF2": -0.93, "optB88-vdW": -1.06, "HSE06-D3(BJ)": -1.07, "ωB97M-V": -1.02, "spread": "0.14 eV (14%)"}, "desorption_barrier_of_the_by_product_eV": {"r²SCAN+rVV10": 0.41, "rev-vdW-DF2": 0.4, "optB88-vdW": 0.57, "HSE06-D3(BJ)": 0.46, "ωB97M-V": 0.45, "spread": "0.17 eV (41%)"}, "vibrations": "calculated", "log10_prefactor_per_second_at_250_C": 11.9}, "log10_rate_of_the_fastest_reaction_per_site_per_second": {"r²SCAN+rVV10": [0.6, 0.3, 0.0], "rev-vdW-DF2": [0.5, 0.2, 0.0], "optB88-vdW": [3.0, 2.2, 1.7], "HSE06-D3(BJ)": [0.8, 0.4, 0.2], "ωB97M-V": [1.1, 0.6, 0.4], "spread": [2.5, 2.0, 1.7]}}}, "inhibitor_layers": {"Mo(110)": {"form": "a layer of SiC₅H₁₄N from SiMe₃(NMe₂), held by C–Mo and N–Mo bonds (SiMe₃(NMe₂) → SiC₅H₁₄N* + ½ H₂)", "molecules_in_the_cell": 3, "molecules_per_nm2": 2.0, "height_Å": 5.5, "bonds_to_the_face": {"C–Mo": {"for_each_molecule": 2.3, "mean_Å": 2.36}, "N–Mo": {"for_each_molecule": 1.0, "mean_Å": 2.44}}, "share_of_the_face_hidden_from_above": 0.82, "widest_opening_from_above_Å": 1.9, "widest_opening_with_one_missing_Å": 7.2, "energy_of_adding_the_first_eV": {"r²SCAN+rVV10": -1.64, "rev-vdW-DF2": -1.46, "optB88-vdW": -1.42, "spread": "0.22 eV (13%)"}, "loss_by_heat": {"equation": "C₅H₁₄NSi* → CH₂* + C₄H₁₂NSi*", "doubts": ["Only the scission of one of each molecule's Si–C bonds was searched. Its other bonds may part far sooner.", "Some of these results are doubtful; see the notes after them."], "top_eV": {"r²SCAN+rVV10": 0.28, "rev-vdW-DF2": 0.26, "optB88-vdW": 0.36, "spread": "0.10 eV (36%)"}, "reaction_energy_eV": {"r²SCAN+rVV10": -0.34, "rev-vdW-DF2": -0.27, "optB88-vdW": -0.13, "spread": "0.21 eV (62%)"}, "vibrations": "calculated and estimated", "log10_rate_of_crossing_its_top_per_molecule_per_second": {"r²SCAN+rVV10": [9.5, 10.1, 10.5], "rev-vdW-DF2": [9.8, 10.3, 10.7], "optB88-vdW": [8.6, 9.4, 9.9], "spread": [1.2, 0.9, 0.8]}, "notes_on_the_results": {"doubts": ["By r²SCAN+rVV10 at 250 °C its product mostly falls back, so its rate of crossing is an upper limit on its decomposing by this path.", "In C₅H₁₄NSi* → CH₂* + C₄H₁₂NSi* nothing was followed to the gas. Its products lie where the path ended, which may be far above their lowest places. So the molecule may decompose nearly as fast as it crosses that top."]}}, "loss_by_H₂": {"equation": "C₅H₁₄NSi* + H₂ → SiMe₃(NMe₂) + H*", "doubts": ["Some of these results are doubtful; see the notes after them."], "reaction_energy_with_the_by_product_in_the_gas_eV": {"r²SCAN+rVV10": 0.46, "rev-vdW-DF2": 0.46, "optB88-vdW": 0.58, "spread": "0.12 eV (26%)"}, "vibrations": "calculated", "notes_on_the_results": {"doubts": ["Its path passes through a minimum at -1.47 eV in r²SCAN+rVV10, and its rate includes the wait there, with another state's vibrations standing in for that minimum's.", "This is of H₂'s binding. The bound molecule has a bond far longer than in the gas (H–H, by 25%), so it's only loosely called whole.", "The layer is crowded, in that its weakest molecule gains 0.4 eV less than a lone one in r²SCAN+rVV10. Any one molecule's loss can relieve that, so a fast loss may only thin the layer."]}}}, "SiOCH": {"form": "a layer of SiC₃H₉ from SiMe₃(NMe₂), held by Si–O bonds, in place of some of the face's H (SiMe₃(NMe₂) + H* → SiC₃H₉* + C₂H₇N)", "doubts": ["Some of these results are doubtful; see the notes after them."], "molecules_in_the_cell": 1, "molecules_per_nm2": 0.7, "height_Å": 3.1, "bonds_to_the_face": {"Si–O": {"for_each_molecule": 1.0, "mean_Å": 1.65}}, "share_of_the_face_hidden_from_above": 0.2, "widest_opening_from_above_Å": 10.4, "face's_protons_left_in_the_cell": {"O–H": 1}, "energy_of_adding_the_first_eV": {"r²SCAN+rVV10": -1.0, "rev-vdW-DF2": -0.94, "optB88-vdW": -1.09, "HSE06-D3(BJ)": -1.1, "ωB97M-V": -1.03, "spread": "0.16 eV (16%)"}, "loss_by_H₂": {"equation": "C₃H₉Si* + H₂ → C₃H₁₀Si + H*", "reaction_energy_with_the_by_product_in_the_gas_eV": {"r²SCAN+rVV10": 1.37, "rev-vdW-DF2": 1.31, "optB88-vdW": 1.5, "HSE06-D3(BJ)": 1.38, "ωB97M-V": 1.38, "spread": "0.19 eV (14%)"}, "vibrations": "calculated"}, "notes_on_the_results": {"doubts": ["The layer that we call full hides 20% of the face, not counting the face's own groups, and has an opening 10.4 Å wide. One more molecule can be added, and only our criterion on its energy stops the layer there."]}}}, "precursor_on_a_full_layer": {"Mo(110)": {"note": "These take the layer as given, though r²SCAN+rVV10 doesn't show it to stay at 150 or 250 or 350 °C.", "cell": "1.54 nm², with 151 atoms in the slab and its layer, 2×2 k-points and a cutoff of 510 eV", "not_searched": ["The products of scission of its Ru–EtCp bond didn't keep their bonds as DFT relaxed them."], "whole_molecule": {"held_by": "no bond or hydrogen bond, going by distances", "shortest_distances_Å": {"its H to an inhibitor's H": 2.19}, "height_of_its_Ru_above_the_undisturbed_layer's_highest_heavy_atom_Å": 2.4, "bader_charge_of_the_bound_molecule_e": -0.01, "binding_energy_eV": {"r²SCAN+rVV10": -0.78, "rev-vdW-DF2": -0.67, "optB88-vdW": -0.95, "spread": "0.28 eV (36%)"}, "vibrations": "estimated", "desorption": {"log10_prefactor_per_second_at_250_C": 18.2, "log10_rate_constant_per_second": {"r²SCAN+rVV10": [10.3, 11.8, 12.8], "rev-vdW-DF2": [11.6, 12.9, "at once"], "optB88-vdW": [8.3, 10.2, 11.5], "spread": [3.3, 2.7, null]}}}, "fastest_reaction_by_r²SCAN+rVV10_at_250_C": {"equation": "Ru(EtCp)₂ → C₁₄H₁₇Ru* + H*, by C–H scission", "doubts": ["Some of these results are doubtful; see the notes after them."], "sort": "scission of one of its C–H bonds", "lengths_at_its_top_Å": {"C–H, parting": 1.47}, "barrier_eV": {"r²SCAN+rVV10": 1.35, "rev-vdW-DF2": 1.48, "optB88-vdW": 1.57, "spread": "0.22 eV (16%)"}, "reaction_energy_eV": {"r²SCAN+rVV10": -0.5, "rev-vdW-DF2": -0.15, "optB88-vdW": -0.38, "spread": "0.35 eV (70%)"}, "vibrations": "estimated", "log10_prefactor_per_second_at_250_C": 12.5, "notes_on_the_results": {"doubts": ["By r²SCAN+rVV10 at 250 °C its H could return within a second, so its rate holds only if that H is carried off.", "The search moved inhibitors by up to 3.4 Å across the face, and the energies include that. No barrier to those moves was calculated, so the layer may block more than this shows."]}}, "log10_rate_of_the_fastest_reaction_per_site_per_second": {"r²SCAN+rVV10": [-6.8, -5.9, -5.2], "rev-vdW-DF2": [-9.7, -8.2, -7.1], "optB88-vdW": [-7.4, -6.4, -5.6], "spread": [2.9, 2.3, 1.9]}}, "SiOCH": {"cell": "1.45 nm², with 121 atoms in the slab and its layer, 1×1 k-points and a cutoff of 540 eV", "whole_molecule": {"held_by": "no bond or hydrogen bond, going by distances", "shortest_distances_Å": {"its C to the face's H": 2.61}, "height_of_its_Ru_above_the_undisturbed_layer's_highest_heavy_atom_Å": 0.3, "bader_charge_of_the_bound_molecule_e": 0.01, "binding_energy_eV": {"r²SCAN+rVV10": -0.72, "rev-vdW-DF2": -0.67, "optB88-vdW": -0.98, "HSE06-D3(BJ)": -0.82, "ωB97M-V": -0.82, "spread": "0.31 eV (43%)"}, "vibrations": "estimated", "desorption": {"log10_prefactor_per_second_at_250_C": 18.2, "log10_rate_constant_per_second": {"r²SCAN+rVV10": [10.9, 12.4, "at once"], "rev-vdW-DF2": [11.6, 12.9, "at once"], "optB88-vdW": [7.9, 9.9, 11.2], "HSE06-D3(BJ)": [9.7, 11.4, 12.5], "ωB97M-V": [9.7, 11.4, 12.5], "spread": [3.7, 3.0, null]}}}, "fastest_reaction_by_r²SCAN+rVV10_at_250_C": {"equation": "O–H* + Ru(EtCp)₂ → O–Ru(EtCp)* + EtCpH", "sort": "exchange of its EtCp with the face's O–H", "lengths_at_its_top_Å": {"O–H, parting": 1.26, "H–C, forming": 1.35, "Ru–O, forming": 2.14}, "barrier_eV": {"r²SCAN+rVV10": 2.51, "rev-vdW-DF2": 2.48, "optB88-vdW": 2.36, "HSE06-D3(BJ)": 2.73, "ωB97M-V": 2.84, "spread": "0.48 eV (19%)"}, "reaction_energy_with_the_by_product_in_the_gas_eV": {"r²SCAN+rVV10": 2.46, "rev-vdW-DF2": 2.47, "optB88-vdW": 2.09, "HSE06-D3(BJ)": 2.47, "ωB97M-V": 2.47, "spread": "0.38 eV (15%)"}, "desorption_barrier_of_the_by_product_eV": {"r²SCAN+rVV10": 1.43, "rev-vdW-DF2": 1.43, "optB88-vdW": 1.5, "HSE06-D3(BJ)": 1.28, "ωB97M-V": 1.28, "spread": "0.22 eV (15%)"}, "vibrations": "estimated", "log10_prefactor_per_second_at_250_C": 12.8}, "log10_rate_of_the_fastest_reaction_per_site_per_second": {"r²SCAN+rVV10": [-24.7, -19.2, -15.8], "rev-vdW-DF2": [-24.7, -19.3, -16.0], "optB88-vdW": [-20.2, -15.6, -12.7], "HSE06-D3(BJ)": [-24.8, -19.7, -16.6], "ωB97M-V": [-25.2, -20.5, -17.4], "spread": [5.0, 4.9, 4.7]}}}, "precursor_on_a_layer_with_one_molecule_missing": {"Mo(110)": {"note": "These take the layer as given, though r²SCAN+rVV10 doesn't show it to stay at 150 or 250 or 350 °C.", "cell": "1.54 nm², with 130 atoms in the slab and its layer, 2×2 k-points and a cutoff of 510 eV", "not_searched": ["No further reaction was searched, since in the learned potential the precursor reacts freely with the face itself."], "whole_molecule": {"held_by": "bonding of its Ru to the face's Mo and bonding of its C to the face's Mo", "shortest_distances_Å": {"its Ru to the face's Mo": 2.35}, "height_of_its_Ru_above_the_undisturbed_layer's_highest_heavy_atom_Å": -2.9, "bader_charge_of_the_bound_molecule_e": -1.54, "binding_energy_eV": {"r²SCAN+rVV10": -2.68, "rev-vdW-DF2": -2.48, "optB88-vdW": -2.69, "spread": "0.21 eV (8%)"}, "vibrations": "estimated", "desorption": {"log10_prefactor_per_second_at_250_C": 17.3, "log10_rate_constant_per_second": {"r²SCAN+rVV10": [-15.0, -8.8, -4.6], "rev-vdW-DF2": [-12.5, -6.8, -3.0], "optB88-vdW": [-15.1, -8.9, -4.7], "spread": [2.6, 2.1, 1.7]}}}, "fastest_reaction_by_r²SCAN+rVV10_at_250_C": {"equation": "Ru(EtCp)₂ → C₁₄H₁₇Ru* + H*, by C–H scission", "doubts": ["Some of these results are doubtful; see the notes after them."], "sort": "scission of one of its C–H bonds", "lengths_at_its_top_Å": {"C–H, parting": 1.54}, "barrier_eV": {"r²SCAN+rVV10": 0.28, "rev-vdW-DF2": 0.27, "optB88-vdW": 0.32, "spread": "0.05 eV (18%)"}, "top_eV": {"r²SCAN+rVV10": -2.4, "rev-vdW-DF2": -2.2, "optB88-vdW": -2.37, "spread": "0.20 eV (8%)"}, "reaction_energy_eV": {"r²SCAN+rVV10": -2.68, "rev-vdW-DF2": -2.43, "optB88-vdW": -2.6, "spread": "0.25 eV (9%)"}, "vibrations": "estimated", "log10_prefactor_per_second_at_250_C": 13.1, "notes_on_the_results": {"doubts": ["By r²SCAN+rVV10 at 250 °C its H could return within a second, so its rate holds only if that H is carried off.", "Its saddle wasn't followed down to the reactants and the products."]}}, "log10_rate_of_the_fastest_reaction_per_site_per_second": {"r²SCAN+rVV10": [4.2, 4.1, 4.1], "rev-vdW-DF2": [4.2, 4.1, 4.1], "optB88-vdW": [4.2, 4.1, 4.1], "spread": [0.0, 0.0, 0.0]}}, "SiOCH": "The cell holds one molecule, so this is the clean surface."}, "comparison": {"about": "These are calculated steps on ideal slabs, and no forecast of whether or where a film grows, even where the methods agree. A rule that we built on such steps called 22 of 50 published cases of selective deposition rightly (44%), where always saying “no selectivity” gets 25. What follows comes from the same states as the rates above. The precursor's uptake is how often an empty site gains it for at least a second. Where the bound molecule stays that long, every collision is assumed to count, less any that a calculated saddle before that state turns back. Otherwise it's the collisions times the chance of its likeliest reaction that leaves its central atom there. It has a range where a product can fall back or carry that atom off, or where the whole molecule, if it ignored its neighbours, would fill most sites but leaves within a second, as the further step that uses that state up takes a second or no time. Where r²SCAN+rVV10 has a by-product leave within that second, its calculated exit is the further step, and gives no range. By our own criterion the inhibitor stays where a lone molecule takes the layer's form within 100 s at 100 Pa, and then can't return to the gas within a second. A form that loses an H to a metal, or an acidic one to a bare metallic nitride's N or a metal's adsorbed O (whose hop to the metal is assumed), stays instead unless it's over 0.2 eV uphill in free energy, with that H adsorbed or gone as H₂ at 0.1 Pa, and always where we lack the H's energy. The layer is then taken to be complete, unless heat removes one of its molecules, or takes one over the top of a scission on a metal (other than a β hydrogen's), within a second, which may only thin it, and the precursor then has no rate. Nor has it where a form that wouldn't last crosses such a top, or loses one of two fragments other than H, sooner than it returns to the gas. Otherwise, where no form stays the surface is taken to be clean, though a few molecules may still break there, and where only another form does, whose layer wasn't calculated, the precursor has no rate. A layer is full by our own cut-off on what a further molecule gains, and a missing molecule's site is as it was before the inhibitor came. Further bonds, cross-links and reactions of a molecule's leftover ligands are left out, and only a few sorts of loss were searched. A form that has given off a by-product is assumed not to return, though on a hydroxylated oxide it might, by taking a neighbouring OH's proton.", "the_inhibitor's_fate": {"Mo(110)": {"note": "These leave out a possible way of decomposing, which wasn't searched.", "r²SCAN+rVV10": ["thins or decomposes", "thins or decomposes", "thins or decomposes"], "rev-vdW-DF2": ["thins or decomposes", "thins or decomposes", "thins or decomposes"], "optB88-vdW": ["thins or decomposes", "thins or decomposes", "thins or decomposes"]}, "SiOCH": {"note": "These leave out its decomposition, which has no calculated rate.", "r²SCAN+rVV10": ["stays", "stays", "stays"], "rev-vdW-DF2": ["stays", "stays", "stays"], "optB88-vdW": ["stays", "stays", "stays"], "HSE06-D3(BJ)": ["stays", "stays", "stays"], "ωB97M-V": ["stays", "stays", "stays"]}}, "log10_of_the_precursor's_uptake_on_Mo(110)_over_that_on_SiOCH": {"without the inhibitor": {"r²SCAN+rVV10": ["18.8 to 22.8", 18.6, 15.6], "rev-vdW-DF2": ["19.1 to 22.0", 17.8, 15.0], "optB88-vdW": ["14.4 to 18.1", 14.7, 12.4], "spread": [4.7, 3.9, 3.2]}}, "at_250_C": {"without the inhibitor": "By r²SCAN+rVV10, on Mo(110) the precursor binds by 3.4 eV and stays, and is assumed to be taken up at every collision, which is an upper limit, as any barrier on its way in is left out. On Mo(110) its bound state already has a bond far longer than in the gas, and so is partly reacted. On SiOCH the precursor is taken up by reacting (O–H* + Ru(EtCp)₂ → O–Ru(EtCp)* + EtCpH), at under 10^-10 s⁻¹. On SiOCH part of that reaction's way has no calculated top, so the rate may be too high. Its calculated uptake is at least tenfold faster on Mo(110) by all 3 methods."}}, "run_times": {"about": "Measured hours of all the calculations that this pair draws on, most of which other records share. A card is a GPU.", "programs": ["dft", "dft", "PET-MAD-S 1.6.0", "simple-dftd3 1.7"], "r²SCAN+rVV10": {"core_hours": 1770.0, "card_hours": 0.47}, "rev-vdW-DF2": {"core_hours": 159.28}, "optB88-vdW": {"core_hours": 148.68}, "HSE06-D3(BJ)": {"core_hours": 0.42, "card_hours": 0.15}, "ωB97M-V": {"core_hours": 1.03, "card_hours": 0.32}, "searches, and other runs": {"core_hours": 565.34, "card_hours": 0.17}}}